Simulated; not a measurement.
{"formula": "KNaTl2O2", "space_group": "Cm", "property": "relaxed structure and formation energy", "method": {"name": "r²SCAN", "program": "our DFT code", "known_error": "On oxides and halides in our tests, it missed measured formation enthalpies by 0.07 eV per atom and volumes by 1% on average. Its competing phases and elements may have used any of our builds. Put on one zero, their energies agreed within 0.13 meV per atom in nine of ten, but about one magnetic run in fifty ended in another state."}, "notes": ["A learned potential took the relaxation's first steps, and DFT finished it. No distortion of lower symmetry was looked for, except any that an order of spins or orbitals brings, so the crystal may be unstable against one.", "The values with spin–orbit coupling rest on a further run, with no atom moved. All the others leave it out. In our tests on six compounds, our DFT code and VASP differed by 0.01 eV per atom on average in the coupling's effect on the formation energy.", "The hull is built from a list of measured and predicted phases of these elements, in the same method. Most of those were relaxed by a learned potential and then loosely by DFT, which in a few left the potential's cell as it was.", "Without spin–orbit coupling, which lowers free atoms of Tl, Pb, Bi and Po, the cohesive energy is too high.", "A label such as Tl1 counts that element's sites, in the structure's order.", "The formation energy is relative to bcc K, bcc Na, hcp Tl and O₂ molecules.", "Our list of phases has no other structure of this formula, so none was compared.", "The gap in r²SCAN is typically 20 to 30% too narrow, by our tests."], "values": {"formation_energy_eV_per_atom": -1.073, "energy_above_hull_meV_per_atom": 17, "cohesive_energy_eV_per_atom": 3.04, "band_gap_eV": 1.37, "gap_is_direct": false, "least_direct_gap_eV": 2.01, "density_g_per_cm3": 6.32, "volume_Å3_per_atom": 22.03, "magnetic_order": "none", "formation_energy_with_spin_orbit_eV_per_atom": -1.048, "band_gap_with_spin_orbit_eV": 1.34, "least_direct_gap_with_spin_orbit_eV": 2.0, "dimensions_of_bonding": 3, "is_polar": true, "nearest_neighbours_Å": {"Na–O": 2.35, "Tl–O": 2.35, "K–O": 2.64}, "neighbours": {"K": "3 O (2 at 2.64 and 1 at 2.69 Å) [KO₃, with angles of 85 and 89°]", "Na": "3 O (2 at 2.35 and 1 at 2.37 Å) [NaO₃, with angles of 98 and 105°]", "Tl1": "3 O (1 at 2.35 and 2 at 2.47 Å) [TlO₃ trigonal pyramid]", "Tl2": "3 O (1 at 2.36 and 2 at 2.43 Å) [TlO₃ trigonal pyramid]", "O1": "3 Tl (1 at 2.35 and 2 at 2.43 Å), 1 Na at 2.37 Å and 2 K at 2.64 Å [OTl₃NaK₂ octahedron, angles 83 to 94°]", "O2": "2 Na at 2.35 Å, 3 Tl (1 at 2.36 and 2 at 2.47 Å) and 1 K at 2.69 Å [ONa₂Tl₃K octahedron, angles 82 to 99°]"}, "shortest_distances_of_other_pairs_Å": {"Na–Tl": 3.2, "K–Na": 3.33, "Tl–Tl": 3.5, "K–Tl": 3.5, "K–K": 3.56, "Na–Na": 3.56}, "lowest_mixture_of_other_formulas": [{"formula": "KTlO", "space_group": "C2/m", "share_of_atoms": 0.5, "formation_energy_eV_per_atom": -1.102, "structure_is_from": "the Materials Project"}, {"formula": "NaTlO", "space_group": "C2/m", "share_of_atoms": 0.5, "formation_energy_eV_per_atom": -1.078, "structure_is_by_analogy": true}], "energy_above_that_mixture_meV_per_atom": 17}, "structure": {"cell": {"a": 12.785, "b": 3.559, "c": 6.045, "beta": 105.98}, "sites": [["K", "2a", 0, 0, 0], ["Na", "2a", 0.2846, 0, 0.716], ["Tl", "2a", 0.4852, 0, 0.4943], ["Tl", "2a", 0.7558, 0, 0.1867], ["O", "2a", 0.3717, 0, 0.1157], ["O", "2a", 0.8657, 0, 0.5704]], "relaxed_in": "r²SCAN", "before_relaxation": {"source": "a calculated one from the Open Quantum Materials Database", "space_group": "Cm", "cell": {"a": 12.39, "b": 3.568, "c": 6.101, "beta": 108.26}, "sites": [["K", "2a", 0, 0, 0], ["Na", "2a", 0.2799, 0, 0.6913], ["Tl", "2a", 0.4982, 0, 0.4947], ["Tl", "2a", 0.7523, 0, 0.1752], ["O", "2a", 0.3695, 0, 0.1035], ["O", "2a", 0.8746, 0, 0.5661]]}}, "notes_on_the_results": {"notes": ["Through its 3 O, Na shares an edge with 1 Tl, and corners with 2 Na (Na–O–Na 98°) and 7 Tl. Through its 3 O, Tl1 shares edges with 1 Na and 2 Tl, and corners with 3 Na and 2 Tl (Tl–O–Tl 92°). Through its 3 O, Tl2 shares edges with 2 Tl, and corners with 4 Na and 2 Tl (Tl–O–Tl 94°). That count leaves out K.", "The strongest bonds, judged by their lengths, form a three-dimensional network only if contacts that aren't among the listed neighbours are counted too, of which the shortest is K–Tl at 3.62 Å.", "No moments survive from a start with parallel spins.", "The band gap is indirect, from a point near k = (0, 0.37, 0) to a point near k = (0.78, 0, 0.33). The least direct gap lies at a point near k = (1.17, 0, −0.33). Here k is in the reciprocal axes of the conventional cell."]}, "run_times": {"relaxation_and_ground_state": ["The learned potential PET-MAD, first guess at the structure, which DFT may not use (6 atoms): 13 s on 4 vCPUs (AMD EPYC).", "Our DFT code, r²SCAN single point, 3 runs (6 atoms): from 6 s (80 k-points, spin-polarised) to 15 s (288 k-points) on 4 vCPUs, summing to 28 s.", "Our DFT code, r²SCAN relaxation (6 atoms, 80 k-points, 7 steps): 8 s on 4 vCPUs (AMD EPYC).", "Our DFT code, r²SCAN single point with band energies, 3 runs (6 atoms, 80 k-points): from 6 s (bands at 15 k-points) to 11 s (bands at 40 k-points) on 4 vCPUs (AMD EPYC), summing to 26 s.", "Our DFT code, r²SCAN+SOC single point with band energies (6 atoms, 60 k-points, bands at 14 k-points): 12 s on 4 vCPUs (AMD EPYC).", "Together these used 5.8 vCPU-minutes."]}}